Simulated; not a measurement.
{"formula": "CH8N10", "space_group": "P-1", "property": "orbital make-up of the electronic states", "method": {"name": "r²SCAN+rVV10, with Löwdin's projections of the states", "program": "our DFT code", "known_error": "In our tests on 61 crystals, our DFT code and VASP agreed within 0.05 eV on a centre and 1 point on a share nine times in ten, but another choice of orbitals often changes a share by 10 to 60% of itself, and typically moves a centre by 0.1 eV, or by 0.3 for an early metal's d and 0.7 for a metal's p."}, "notes": ["Our DFT code projects the states on free atoms' orbitals, made orthogonal by Löwdin's method, and our own script averages over energy, so counts and shares are approximate.", "A shell's centre is the mean energy of the middle 80% of its filled states, over all its element's atoms, and its marks are the means around their 10% and 90% points. Its count includes its share of the bonds, so a formally empty shell has one too.", "What a shell has below the lowest energy that is counted, as in the 2s bands of N, O and F, is left out, so its count can be short.", "Energies are from the valence-band top, and states are counted down to −12 eV. A shell may have gaps between its marks, so its centre is a mean and needn't be a level. Weight in a distant band can pull a mark far out, and the centre too.", "The shares of the highest filled and the lowest empty state are means over any states that are degenerate with them. Those within 0.3 eV can differ, since a flatter band nearby can outweigh that state.", "The rest of the states lies in shells that aren't named, such as most elements' outer s, or in no orbital, as between the atoms.", "The remaining notes are on the crystal's structure and ground state.", "In a crystal of molecules, the gap in r²SCAN+rVV10 was typically 35 to 45% narrower than by G₀W₀ in our tests."], "values": {"filled_shells": {"C 2p": {"electrons_per_atom": 1.7, "centre_eV": -5.93, "lower_mark_eV": -8.8, "upper_mark_eV": -3.9}, "H 1s": {"electrons_per_atom": 0.5, "centre_eV": -6.89, "lower_mark_eV": -9.6, "upper_mark_eV": -2.4}, "N 2p": {"electrons_per_atom": 3.5, "centre_eV": -4.22, "lower_mark_eV": -9.8, "upper_mark_eV": -0.5}}, "shares_within_0.3_eV_of_the_valence_band_top_percent": {"N 2p": 89, "H 1s": 5, "C 2p": 1, "the rest": 6}, "shares_within_0.3_eV_of_the_conduction_band_bottom_percent": {"N 2p": 93, "H 1s": 2, "C 2p": 1, "the rest": 5}, "shares_of_the_highest_filled_state_percent": {"N 2p": 90, "H 1s": 5, "the rest": 4}, "shares_of_the_lowest_empty_state_percent": {"N 2p": 89, "H 1s": 3, "C 2p": 1, "the rest": 7}}, "structure": {"cell": {"a": 6.068, "b": 7.525, "c": 8.459, "alpha": 70.12, "beta": 85.81, "gamma": 69.84}, "sites": [["C", "2i", 0.0318, 0.2267, 0.4507], ["H", "2i", 0.0235, 0.7606, 0.7882], ["H", "2i", 0.1651, 0.0911, 0.8158], ["H", "2i", 0.2154, 0.3044, 0.7359], ["H", "2i", 0.224, 0.6311, 0.4277], ["H", "2i", 0.3199, 0.6238, 0.6226], ["H", "2i", 0.3459, 0.9674, 0.2455], ["H", "2i", 0.3625, 0.0891, 0.5625], ["H", "2i", 0.3731, 0.191, 0.1996], ["N", "2i", 0.0887, 0.1647, 0.3176], ["N", "2i", 0.1225, 0.2234, 0.7169], ["N", "2i", 0.1898, 0.6683, 0.5333], ["N", "2i", 0.1955, 0.1809, 0.5684], ["N", "2i", 0.1972, 0.6757, 0.9881], ["N", "2i", 0.274, 0.8132, 0.0036], ["N", "2i", 0.284, 0.5097, 0.1163], ["N", "2i", 0.3288, 0.0807, 0.2909], ["N", "2i", 0.409, 0.7321, 0.142], ["N", "2i", 0.4148, 0.5444, 0.2118]], "relaxed_in": "r²SCAN+rVV10", "starting_structure": "a measured one from the Crystallography Open Database"}, "ground_state": {"method": "r²SCAN+rVV10", "program": "our DFT code", "energy_above_hull_meV_per_atom": 244, "magnetic_order": "none"}, "notes_on_the_results": {"notes": ["The remaining notes are on the crystal's structure and ground state.", "Its volume ends 6% smaller than in the measured structure from which it began. The calculation leaves out thermal and zero-point expansion."]}, "run_times": {"this_property": ["Our DFT code, r²SCAN+rVV10 single point with density of states (38 atoms, 80 k-points, 630-point k-mesh for the density of states): 79 s on 16 vCPUs (AMD EPYC)."]}}